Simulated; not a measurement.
{"formula": "Rb4LaU3Te8", "space_group": "R-3m", "property": "magnetic ground state among collinear orders", "method": {"name": "r²SCAN+rVV10", "program": "dft", "known_error": "On compounds of Ce, Yb and the actinides in our tests, it told rightly whether a magnet has a net moment or is an antiferromagnet in 29 of 41, and gave moments to 30 of 43 that have no magnetic order. Its competing phases and elements may have used any of our builds. Put on one zero, their energies agreed within 0.13 meV per atom in nine of ten, but about one magnetic run in fifty ended in another state."}, "notes": ["The moments are spins alone, and a site's is that within a sphere whose radius is about 0.4 of its atom's shortest bond.", "A label such as Te1 counts that element's sites, in the structure's order.", "The values with spin–orbit coupling rest on a further run, with no atom moved and the spins started along c. All the others leave it out. A small change in an actinide's spin doesn't show that the coupling matters little.", "A partly filled 5f shell has several states in r²SCAN, and a calculation can end in one that is up to 0.1 eV per atom above the lowest, with another gap and another ranking of the magnetic orders.", "The moments on uranium are the spins alone, without the orbital moment, which opposes the spin and is usually as large or larger. The real moments on uranium, and their order, may be quite different, or they may vanish.", "With spin–orbit coupling a gap in r²SCAN+rVV10 is usually too narrow, so it needn't be nearer the real one than the gap without."], "caution": "Some of these results are doubtful; see the notes after them.", "structure": {"cell": {"a": 9.285, "c": 25.308}, "sites": [["Rb", "3a", 0, 0, 0], ["Rb", "9e", 0.5, 0, 0], ["La", "3b", 0, 0, 0.5], ["U", "9d", 0.5, 0, 0.5], ["Te", "6c", 0, 0, 0.2356], ["Te", "18h", 0.1648, 0.8352, 0.0971]], "relaxed_in": "r²SCAN+rVV10", "starting_structure": "a calculated one from the Alexandria database"}, "values": {"magnetic_order": "ferromagnetic", "kind_of_order_is_decided_in_this_method": false, "net_moment_μB_per_formula_unit": 9.0, "magnetisation_T": 0.17, "site_moments_μB": {"U": [2.84, 2.8], "Te1": -0.04, "Te2": -0.03}, "with_spin_orbit": {"sizes_of_spin_moments_μB": {"U": 2.66}, "net_spin_moment_μB_per_formula_unit": 8.68}, "without_it_on_the_same_k_points": {"sizes_of_spin_moments_μB": {"U": 2.82}, "net_spin_moment_μB_per_formula_unit": 9.0}}, "ground_state": {"method": "r²SCAN+rVV10", "program": "dft", "energy_above_hull_meV_per_atom": 0}, "notes_on_the_results": {"notes": ["By their coarse meshes of k-points, the list's energies can be several meV off.", "The magnetic order is undecided, since the runs disagree on how the lowest states rank. The values are for one of them.", "This is the lowest state found from five collinear starts. The list's distances and energies, per U, are from rougher runs with fewer k-points, on the structure relaxed from parallel spins. With the two compared states relaxed and with the full k-points, none of them lies lower. The list leaves out the state without moments, which lies at +1980.", "In r²SCAN+rVV10, a gap as narrow as this crystal's is often half the real one, or less."]}}